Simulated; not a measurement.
{"property": "capture of carriers at a defect's level", "host": "wurtzite BeO", "formula": "BeO", "space_group": "P6_3mc", "defect": "a vacancy of O", "symbol": "v_O", "level": "(+2/+1)", "series": ["Capture at the levels of v_O in wurtzite BeO", "Capture at the (+2/+1) level of v_O in wurtzite BeO, alone and with a neighbouring defect", "Capture at the (+2/+1) level of defects on a site of O in wurtzite BeO", "Capture at the (+2/+1) level of a vacancy on an anion's site, in several hosts"], "method": "Every value is calculated by DFT, and not measured, in our plane-wave PAW DFT code. Each is under its method's name: the screened hybrid HSE06; DD-r²SCAN, which is r²SCAN with a share of 1/ε∞ = 0.338 of unscreened exact exchange; the middle-range hybrid HISS; or plain r²SCAN, whose gap is too narrow. The cell has 224 sites, on r²SCAN's lattice, with one mean-value k-point and smooth cutoffs centred on 510 eV (HSE06 and HISS) and 540 eV (DD-r²SCAN and r²SCAN). Each charge's start came from a search of many sites, shapes and spins in r²SCAN and HSE06, on an earlier build. HSE06 relaxed those starts. To find two states that a downhill path joins, one charge's structure is then given the other charge and relaxed. Each method relaxed both states at those spins, and followed each along the line through the minima, with closed shells kept unpolarised. Lower electronic states were searched for at both minima's structures, and not at the other points. The points take a looser SCF tolerance than the default, which moved a test's energy by under 0.2 meV. Where the carrier leaves its orbital on the defect, the difference of the two curves is extended as a straight line. Levels have Kumagai and Oba's correction (Phys. Rev. B 89, 195205), and count from that method's own band edges. The ions beyond the cell are added, as a second vibration that a point charge displaces, to the relaxation energies, Huang–Rhys factors, light, barriers and cross-sections. Cross-sections follow Alkauskas, Yan and Van de Walle (Phys. Rev. B 90, 075202), on each method's anharmonic curves. All take HSE06's electron–phonon coupling with the bands within 26 meV of the edge, uncorrected for the cell's charge, and a point charge's Sommerfeld factor at HSE06's harmonic mean mass. That analysis is by our own code. There is no spin–orbit coupling, dispersion term, vibrational entropy or narrowing of the gap by vibrations.", "lab_check": {"result": "This kind missed most of the marks that were set before it was compared with measurements. Only its levels passed. The figures are HSE06's, mostly for Si, Ge and GaN, and no gate oxide or silicon nitride was checked.", "levels": "Passed in HSE06 and DD-r²SCAN, and missed in the other two. 55 of 57 were found, and missed by 0.13 eV on average (10% of the gap), and by up to 0.67. DD-r²SCAN's missed by 0.13, HISS's by 0.18 and r²SCAN's by 0.28. Differences within a host missed by 0.14 eV, which is 90% of their mean size, though those over 0.2 eV had the right sign in 93% of pairs. The only three in oxides (Ga₂O₃ and ZnO) were all about 0.4 eV too shallow (34 to 71% of their depth). HSE06's gaps of GaN and AlN are 8% too narrow, and the other hybrids' 5 to 16% too wide. Oxides' gaps may be further off.", "relaxation_energies": "Missed. 20 were too large by 0.17 eV on average (53% of the measured mean), as an offset and not a factor, and the other hybrids' were larger still. In GaN about 0.07 eV of that comes from how the measured ones are defined. Changes within a host were good to 28%, and those over 0.1 eV had the right sign in 96% of pairs. Ten phonon energies were 37% too low, largely as they leave out the ions beyond the cell.", "light": "Missed. All 16 energies were too low, by 0.45 eV on average (17%; DD-r²SCAN's missed by 12% and HISS's by 11%) and by up to 1.3 in ZnO, though changes over 0.2 eV within a host all had the right sign. Ten widths in GaN were within 11% on average, but their order was unreliable.", "cross_sections": "Missed badly. 30 of 44 got a value. The 16 that release under three times their relaxation energy were off by a median factor of 10, and by up to 10⁵. The other 14 were off by a median factor of about 6,000, and by up to 10¹⁰ or more, nearly all too low, as were all 7 at attractive centres.", "barriers": "Missed. The cross-sections' own had a value for only 11, which missed by 0.02 eV on average, or as much as their size. Of the 16 classical barriers on the curves, 8 were under 0.1 eV, and the rest were 0.12 to 2.3 eV. So a high barrier or a small cross-section here doesn't show that the real capture is slow."}, "known_error": "A random sample, of 69 levels of 25 defects, was repeated in HSE06 in a cell about twice as large, at one k-point. In gaps over 2 eV the levels moved by 0.3% of the gap on average, the relaxation energies by 1.5% of their mean and the barriers by 5% of theirs. In narrower gaps those were 1.3%, 7% and 27%, the last mostly in a few cases. Cross-sections typically moved under twofold, but at worst by over 10⁵ (in Ge). By the later, fuller set of those repeats, about one in nine distances between the minima, and one in seven Huang–Rhys factors, moved by 10% or more. Searching 26 crossings in all coordinates changed their barriers by about 20% of their mean, and lowered 5 by over 0.1 eV. In a small cell, VASP's HSE06 repeated 172 sums of the two relaxation energies to 0.3% of their mean in the wider gaps, and to 0.5% in the narrower. In one more it ended in another electronic state, and was 55% higher. A barrier that rests on an extended curve is rough. Searching 61 defects again, with three times the random moves, found a lower state at 7 of their 183 stable charges (4%).", "definitions": "Q is the mass-weighted distance along the straight line from the higher charge's minimum (x = 0) to the lower's (x = 1). A charge's relaxation energy is its energy at the other's structure above its own minimum. Its phonon energy is from the cell's curvature along Q about that minimum, and its Huang–Rhys factor counts the phonons in its relaxation. A barrier on the curves is the least classical energy at which the two states meet, with the carrier at its band's edge. Tunnelling or a crossing off the line can make a real activation energy far lower, and a repulsive centre's field adds to it. Marcus's is (released − λ)²/4λ, for the mean relaxation energy λ, where the two are within twofold. A capture is inverted if it releases more than the final charge's relaxation energy. Light's energies are vertical ones, between the level and that band's edge. They're given where they lie in the gap and both charges keep the carrier on the defect, and don't show that it glows. A width is at half height, for a Gaussian. It takes one vibration along the line for all those in the cell, and so is narrower than they would give wherever soft and stiff ones both take part. A cross-section is for direct capture by many phonons alone, into one final structure, and is the coefficient over √(3kT/m), with the density-of-states mass. It leaves out capture through excited or hydrogen-like states, other vibrations, Auger capture and light, so a real one can be far larger. The carrier is taken to be in its band, though many oxides trap holes by themselves. A host's atom between the sites, with an empty site beside it, has sometimes just swung aside by about 1 Å, with its bonds whole. A small v is a vacancy.", "band_gap_eV": {"HSE06": 9.56, "DD-r²SCAN": 11.71, "HISS": 10.84, "r²SCAN": 8.56}, "level_above_valence_band_eV": {"HSE06": 4.03, "DD-r²SCAN": 5.21, "HISS": 4.74, "r²SCAN": 3.12}, "distance_between_the_minima_u½Å": {"HSE06": 1.84, "DD-r²SCAN": 1.8, "HISS": 1.81, "r²SCAN": 1.8}, "longest_move_of_an_atom_Å": {"HSE06": 0.38, "DD-r²SCAN": 0.37, "HISS": 0.37, "r²SCAN": 0.37}, "part_of_each_relaxation_energy_from_ions_beyond_the_cell_eV": 0.35, "states": [{"charge": 2, "net_spin_μB": 0, "structure_in_HSE06": "A 4-fold site of O is empty.", "relaxation_energy_eV": {"HSE06": 2.04, "DD-r²SCAN": 2.09, "HISS": 2.12, "r²SCAN": 1.99}, "phonon_energy_meV": {"HSE06": 61, "DD-r²SCAN": 63, "HISS": 63, "r²SCAN": 61}, "Huang_Rhys_factor": {"HSE06": 30.0, "DD-r²SCAN": 30.0, "HISS": 31.0, "r²SCAN": 29.0}}, {"charge": 1, "net_spin_μB": 1, "structure_in_HSE06": "A 4-fold site of O is empty.", "relaxation_energy_eV": {"HSE06": 2.04, "DD-r²SCAN": 2.07, "HISS": 2.09, "r²SCAN": 2.01}, "phonon_energy_meV": {"HSE06": 71, "DD-r²SCAN": 73, "HISS": 73, "r²SCAN": 72}, "Huang_Rhys_factor": {"HSE06": 26.0, "DD-r²SCAN": 26.0, "HISS": 26.0, "r²SCAN": 26.0}}], "electron_capture": {"reaction": "v_O(+2) + e⁻ → v_O(+1)", "centre": "attractive", "energy_released_eV": {"HSE06": 5.53, "DD-r²SCAN": 6.51, "HISS": 6.1, "r²SCAN": 5.44}, "barrier_rests_on_an_extended_curve_in": "HISS", "barrier_on_the_curves_eV": {"DD-r²SCAN": "over 2.5", "HISS": "over 2.5"}, "Marcus's_barrier_eV": {"HSE06": 1.49, "DD-r²SCAN": 2.34, "HISS": 1.9, "r²SCAN": 1.48}, "emitted_light_eV": {"HSE06": 3.49, "DD-r²SCAN": 4.43, "HISS": 4.01, "r²SCAN": 3.43}, "its_width_at_0_K_eV": {"HSE06": 0.89, "DD-r²SCAN": 0.91, "HISS": 0.91, "r²SCAN": 0.89}, "absorbed_light_that_frees_the_carrier_eV": {"HSE06": 7.57, "DD-r²SCAN": 8.6, "HISS": 8.22, "r²SCAN": 7.43}, "doubts_on_the_cross_section": "An attractive centre often captures much faster through its hydrogen-like states.", "direct_multiphonon_cross_section_at_300_K_cm²": {"HSE06": 6.6e-24, "DD-r²SCAN": "under 1e-24", "HISS": "under 1e-24", "r²SCAN": 1.7e-23}, "in_HSE06": {"coupling_eV_per_u½Å": 0.12, "coupling_taken_at": "v_O(+1)", "Sommerfeld_factor_at_300_K": 35.0, "coefficient_at_300_K_cm³_per_s": 1e-16, "cross_section_cm²": {"150 K": 3.5e-24, "450 K": 3.5e-23}, "its_activation_energy_near_300_K_eV": 0.07}}, "hole_capture": {"reaction": "v_O(+1) + h⁺ → v_O(+2)", "centre": "repulsive", "energy_released_eV": {"HSE06": 4.03, "DD-r²SCAN": 5.21, "HISS": 4.74, "r²SCAN": 3.12}, "Marcus's_barrier_eV": {"HSE06": 0.48, "DD-r²SCAN": 1.17, "HISS": 0.83, "r²SCAN": 0.16}, "emitted_light_eV": {"HSE06": 1.99, "DD-r²SCAN": 3.11, "HISS": 2.63, "r²SCAN": 1.13}, "its_width_at_0_K_eV": {"HSE06": 0.94, "DD-r²SCAN": 0.98, "HISS": 0.98}, "absorbed_light_that_frees_the_carrier_eV": {"HSE06": 6.08, "DD-r²SCAN": 7.28, "HISS": 6.83, "r²SCAN": 5.13}, "direct_multiphonon_cross_section_at_300_K_cm²": {"HSE06": 2.4e-24, "DD-r²SCAN": "under 1e-24", "HISS": "under 1e-24", "r²SCAN": 6e-22}, "in_HSE06": {"coupling_eV_per_u½Å": 0.0046, "coupling_taken_at": "v_O(+2)", "Sommerfeld_factor_at_300_K": 0.00012, "coefficient_at_300_K_cm³_per_s": 2.3e-17, "cross_section_cm²": {"150 K": "under 1e-24", "450 K": 1.9e-23}, "its_activation_energy_near_300_K_eV": 0.12}}, "agreement_between_methods": {"the_level_lies": {"in the gap's lower half": "HSE06, DD-r²SCAN, HISS and r²SCAN"}, "the_lower_barrier_on_the_curves_is": {"the hole's": "HSE06, DD-r²SCAN, HISS and r²SCAN"}, "the_electron's_capture_is": {"inverted": "HSE06, DD-r²SCAN, HISS and r²SCAN"}, "the_hole's_capture_is": {"inverted": "HSE06, DD-r²SCAN, HISS and r²SCAN"}, "range_of_λ_among_the_hybrids_as_percent_of_its_mean": 3}, "atoms_in_HSE06": {"orbital_that_takes_the_carrier": "By Löwdin's projections at x = 0.5 and one k-point, which can make like atoms differ, it has 21% on Be1 (mostly s), 21% on Be2 (mostly s), 21% on Be3 (mostly s) and 13% on Be4 (mostly s), and 0% on the half of the atoms that is furthest from the defect.", "bonds_and_near_distances_that_change_most_Å_from_+2_to_+1": ["Be4–Be2 3.541 → 3.024", "Be4–Be3 3.541 → 3.025", "Be4–Be1 3.540 → 3.024", "Be4–O2 2.010 → 2.467", "Be5–Be4 2.289 → 2.525", "Be4–Be6 2.289 → 2.525", "Be7–Be4 2.289 → 2.525", "O2–Be8 1.745 → 1.670", "O1–Be1 1.542 → 1.585"], "shortest_distances_between_a_vacancy's_neighbours_Å": ["Be–Be 3.39 → 2.98 (2.69 in the perfect crystal)", "Be–Be 3.39 → 2.98 (2.69 in the perfect crystal)", "Be–Be 3.39 → 2.98 (2.69 in the perfect crystal)", "Be–Be 3.54 → 3.02 (2.68 in the perfect crystal)", "Be–Be 3.54 → 3.02 (2.68 in the perfect crystal)", "Be–Be 3.54 → 3.02 (2.68 in the perfect crystal)"], "columns": "atom | place at x = 0, in Å from the defect's middle | move to x = 1, in Å | moments at x = 0 and 1, in μB | Bader charges likewise", "nearest_atoms": ["Be1 | 0.00 -1.96 0.67 | 0.00 0.24 -0.08 | 0.00 0.15 | 1.74 1.64", "Be2 | 1.70 0.98 0.67 | -0.21 -0.12 -0.08 | 0.00 0.15 | 1.74 1.64", "Be3 | -1.70 0.98 0.67 | 0.21 -0.12 -0.08 | 0.00 0.15 | 1.74 1.64", "Be4 | 0.00 0.00 -2.28 | 0.00 0.00 0.38 | 0.00 0.13 | 1.75 1.70", "O1 | 1.34 -2.33 0.00 | 0.00 0.00 0.00 | 0.00 0.02 | -1.75 -1.77", "Be5 | -1.41 0.81 -3.89 | 0.04 -0.03 0.02 | 0.00 0.00 | 1.75 1.75", "Be6 | 1.41 0.81 -3.89 | -0.04 -0.03 0.02 | 0.00 0.00 | 1.75 1.75", "Be7 | 0.00 -1.62 -3.89 | 0.00 0.05 0.02 | 0.00 0.00 | 1.75 1.75", "O2 | 0.00 0.00 -4.29 | 0.00 0.00 -0.07 | 0.00 0.00 | -1.75 -1.75", "Be8 | 0.00 0.00 -6.03 | 0.00 0.00 0.00 | 0.00 0.00 | 1.75 1.75"], "Bader_electrons_on_no_atom_in_the_whole_cell": [0.0, 0.26]}, "curves_in_HSE06": {"columns": "x | Q in u½Å | the cell's energy in eV above its own minimum, of v_O(+2) | of v_O(+1). Brackets mark a point that the curve leaves out, as one charge's electrons are changing their state there or before it, and a dash one that wasn't obtained.", "points": ["-1.24 | -2.29 | 2.674 | (7.302)", "-0.95 | -1.75 | 1.439 | 5.606", "-0.63 | -1.17 | 0.610 | 4.062", "-0.30 | -0.55 | 0.134 | 2.705", "0.00 | 0.00 | 0.000 | 1.694", "0.25 | 0.46 | 0.096 | 1.001", "0.50 | 0.92 | 0.396 | 0.467", "0.75 | 1.38 | 0.920 | 0.122", "1.00 | 1.84 | 1.691 | 0.000", "1.52 | 2.80 | 4.166 | 0.614", "1.78 | 3.28 | 5.784 | 1.411", "2.05 | 3.77 | (7.614) | 2.608"]}, "host_crystal": {"primitive_cell_Å": ["2.6907 0.0000 0.0000", "-1.3454 2.3303 0.0000", "0.0000 0.0000 4.3706"], "supercell_matrix": [[-3, -5, 1], [-5, -3, -1], [4, 1, -2]], "nearest_image_Å": 12.5, "means_over_directions_in_r²SCAN": {"optical_permittivity": 2.96, "static_permittivity": 6.98, "mean_longitudinal_optical_phonon_meV": 137}, "masses_of_one_band_and_valley_in_HSE06": {"electron": {"density_of_states": 0.57, "harmonic_mean": 0.57}, "hole": {"density_of_states": 1.5, "harmonic_mean": 0.88}}}, "run_times": ["HSE06 relaxation and search for lower electronic states in our DFT code, 3 runs (223 atoms): 16 to 22 s each on one H100.", "HSE06 in our DFT code: both charges' relaxations, the points of both curves, and the searches for lower electronic states (223 atoms): 118 s on one H100.", "HSE06 relaxation of the perfect supercell, and band edges in the primitive cell, in our DFT code (224 atoms): 22 s on one H100.", "HSE06 electron–phonon couplings with the band edges in our DFT code (223 atoms): 89 s on one H100.", "DD-r²SCAN in our DFT code: both charges' relaxations, the points of both curves, and the searches for lower electronic states (223 atoms): 202 s on one H100.", "DD-r²SCAN relaxation of the perfect supercell, and band edges in the primitive cell, in our DFT code (224 atoms): 14 s on one H100.", "HISS in our DFT code: both charges' relaxations, the points of both curves, and the searches for lower electronic states (223 atoms): 163 s on one H100.", "HISS relaxation of the perfect supercell, and band edges in the primitive cell, in our DFT code (224 atoms): 36 s on one H100.", "r²SCAN in our DFT code: both charges' relaxations, the points of both curves, and the searches for lower electronic states (223 atoms): 585 s on 32 vCPUs (Intel Xeon 6975P-C).", "r²SCAN relaxation of the perfect supercell, and band edges in the primitive cell, in our DFT code (224 atoms): 10 s on 32 vCPUs (AMD EPYC)."]}